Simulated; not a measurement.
{"formula": "Ag(NH3)2F·2NH3", "space_group": "Pnna", "property": "refractive index and optical absorption", "method": {"name": "r²SCAN+rVV10 by independent particles, moved to HSE06's gap, without excitons, local fields, phonons or spin–orbit coupling", "program": "dft", "known_error": "In our tests on three crystals of molecules or rare-gas atoms the refractive index was 6 to 9% too high, partly because their relaxed cells are denser than the measured ones."}, "notes": ["The onsets rest on HSE06's gap, which is too narrow in such crystals, and leave out excitons, which lower a real edge and so take back much of that error, or reverse it. In our two tests, that gap lay 0.3 and 0.4 eV above the measured edge of absorption.", "The remaining notes are on the crystal's structure and ground state.", "r²SCAN+rVV10 puts Cu's and Ag's filled d levels too high, so such a compound's gap is typically 0.6 to 1.1 eV too narrow, and can close."], "values": {"refractive_index_at_long_wavelengths": 1.61, "electronic_permittivity": 2.58, "refractive_index_at_589_nm": 1.63, "refractive_index_at_589_nm_by_polarisation": {"along a": 1.67, "along b": 1.6, "along c": 1.61}, "birefringence_at_long_wavelengths": 0.058, "birefringence_at_589_nm": 0.073, "abbe_number": 37, "onset_of_direct_absorption_at_1_per_μm_eV": 4.75, "onset_above_band_gap_eV": 0.3, "onset_of_direct_absorption_at_10_per_μm_eV": 5.31, "direct_absorption_at_589_nm_per_μm": 0, "efficiency_of_an_ideal_solar_cell_0.5_μm_thick_by_direct_absorption_percent": 0.0}, "structure": {"cell": {"a": 6.599, "b": 13.306, "c": 6.802}, "sites": [["Ag", "4a", 0, 0, 0], ["N", "8e", 0.0542, 0.1479, 0.0891], ["N", "8e", 0.1367, 0.6261, 0.0973], ["H", "8e", 0.0067, 0.661, 0.1414], ["H", "8e", 0.0724, 0.6829, 0.643], ["H", "8e", 0.1081, 0.1887, 0.9726], ["H", "8e", 0.103, 0.5526, 0.0741], ["H", "8e", 0.1627, 0.1468, 0.199], ["H", "8e", 0.1782, 0.6567, 0.9659], ["F", "4d", 0.7104, 0.25, 0.25]], "relaxed_in": "r²SCAN+rVV10", "starting_structure": "a calculated one from the Materials Project"}, "ground_state": {"method": "r²SCAN+rVV10", "program": "dft", "energy_above_hull_meV_per_atom": 37, "magnetic_order": "none"}, "notes_on_the_results": {"notes": ["Every transition is moved up by 1.11 eV, which makes the least direct gap 4.45 eV, as in HSE06. That is also its band gap.", "The transition across r²SCAN+rVV10's least direct gap, at Γ, is forbidden or nearly so: its Kane energy 2|p|²/m is under 0.01 eV. The first transition at that point whose mean Kane energy is 1 eV or more lies 0.89 eV higher.", "Some polarisation reaches 1 per μm at 4.66 eV, and at 5.98 eV all of them do, a spread of 1.31 eV. By axis, it is first reached at 4.66 eV along a, 5.96 eV along b and 5.98 eV along c.", "Up to 11 eV, the mean ε₂, smoothed by 0.1 eV, has peaks of 1.1 at 5.4 eV, 1.4 at 6.3 eV, 2.2 at 8.0 eV and 1.6 at 8.8 eV."]}, "run_times": {"this_property": ["HSE06 single point with band energies (72 atoms, 8 k-points, bands at 2 k-points): 30 s on 16 vCPUs (AMD EPYC).", "r²SCAN+rVV10 single point with independent-particle optics (72 atoms, 36 k-points, 18-point k-mesh for the optics, 273 bands, k·p interpolation between the k-points): 39 s on 16 vCPUs (AMD EPYC).", "r²SCAN+rVV10 single point with independent-particle optics (72 atoms, 36 k-points, 1 k-point for the optics, 96 empty bands): 17 s on 16 vCPUs (AMD EPYC).", "Together these used 23 vCPU-minutes."]}}